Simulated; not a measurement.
{"formula": "CuZnPtO4", "space_group": "Imma", "property": "altermagnetism and spin splitting", "method": {"name": "r²SCAN+U (U = 3 eV on Cu)", "program": "dft", "known_error": "Its classing of a given order agreed with a second analysis for all 137 antiferromagnets in our tests, so it is as sure as the calculated order and structure."}, "notes": ["These values belong to the calculated collinear order, which may well not be the real one, and another order would have others.", "In the calculated order, spins are opposed in half of the Cu–Cu pairs at 2.85 Å. The real crystal's pattern can be another.", "The values leave out spin–orbit coupling.", "The remaining notes are on the crystal's structure and ground state.", "In our tests on ten oxides and oxychlorides of divalent Cu, the gap in r²SCAN with a U missed measured ones by 0.4 eV on average, and was from 1.0 too narrow to 0.4 too wide.", "r²SCAN+U can choose the wrong magnetic order, or give one to a crystal that really has none.", "Where Cu is beyond divalent, the gap and the moments can be false: r²SCAN with a U gave both to LaCuO₃, whose films are paramagnetic metals (Wang et al., arXiv:2504.07369, 2025)."], "values": {"is_altermagnet": false, "largest_spin_moment_within_a_sphere_μB": 0.69, "best_other_order_less_best_altermagnet_meV_per_magnetic_atom": -12}, "structure": {"cell": {"a": 5.705, "b": 6.059, "c": 8.983}, "sites": [["Cu", "4c", 0.25, 0.25, 0.25], ["Zn", "4e", 0, 0.25, 0.6592], ["Pt", "4a", 0, 0, 0], ["O", "8h", 0, 0.0276, 0.2243], ["O", "8i", 0.2331, 0.25, 0.9839]], "relaxed_in": "r²SCAN+U (U = 3 eV on Cu)", "starting_structure": "a calculated one from the Alexandria database"}, "ground_state": {"method": "r²SCAN+U", "program": "dft", "energy_above_hull_meV_per_atom": 0, "magnetic_order": "antiferromagnetic"}, "notes_on_the_results": {"notes": ["It isn't an altermagnet, since a translation takes one spin's atoms to the other's, which makes the two spins' bands the same at every k-point. Of the orders that were searched, the best altermagnet lies 12 meV per Cu higher. That compares the best order of each sort on the structure and k-points of the search's rougher runs, and so leaves out what each gains by relaxing."]}}